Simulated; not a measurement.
{"formula": "Se2S", "space_group": "C2", "property": "phonon spectrum", "method": {"name": "harmonic phonons by finite displacements in r²SCAN+rVV10", "program": "The DFT code for the forces and phonopy 4.13 for the dynamical matrices, with our own scripts for the force constants, their interpolation and the sums", "known_error": "In our tests of r²SCAN on insulators without moments, the highest optical frequency at Γ, without any longitudinal shift, was typically 1.3% from the measured one (91 crystals) and the entropy at 298 K 1.2% (62), with nine in ten within about 6 and 4%, but one soft polar mode was 30% too low. Those tests had phonopy's usual interpolation, and not this one, which hasn't been tested against measurement. It's least sure for the softest sound waves, which it can make too stiff or too soft, and so for the displacements, above all in layers, chains or molecules."}, "notes": ["The force constants are from frozen waves at 14 distinct wavevectors, on a superlattice that is at least 13 Å across. One further wave was calculated apart, and the interpolation doesn't use it.", "The LO–TO splitting is from Born charges and ε∞ found by perturbation theory with r²SCAN.", "The sums over the modes are given whether or not the crystal survives to each temperature, and leave out anharmonicity and thermal expansion.", "An instability between the calculated wavevectors could be missed, as could a weak one to a uniform strain.", "The Debye temperature is that of a Debye spectrum with the same mean frequency, and can lie far from the usual one, which rests on the sound waves.", "Wavevectors q are in the reciprocal axes of the conventional cell.", "The remaining notes are on the crystal's structure and ground state.", "The gap in r²SCAN+rVV10 is typically 20 to 30% too narrow, by our tests."], "values": {"has_imaginary_modes": false, "highest_frequency_cm-1": 347, "optical_frequencies_at_gamma_cm-1": [113, 164, 189, 230, 329, 331], "frequencies_at_zone_boundary_cm-1": {"q = (1/2, 1/2, 1/2)": [40, 52, 84, 105, 138, 171, 217, 317, 334], "q = (1, 0, 0)": [42, 54, 58, 81, 155, 168, 225, 322, 347], "q = (1/2, 1/2, 0)": [43, 50, 65, 79, 150, 183, 228, 328, 339], "q = (1, 0, 1/2)": [44, 62, 88, 90, 148, 169, 219, 319, 324], "q = (0, 0, 1/2)": [63, 67, 84, 103, 144, 174, 222, 312, 338]}, "dispersion_cm-1": {"(ζ, 0, 0)": {"ζ = 0": [0, 0, 0, 114, 164, 197, 230, 329, 331], "ζ = 1/4*": [16, 19, 31, 108, 163, 194, 230, 327, 333], "ζ = 1/2": [31, 37, 52, 95, 160, 185, 229, 325, 339], "ζ = 3/4*": [41, 51, 58, 83, 156, 174, 226, 323, 344], "ζ = 1": [42, 54, 58, 81, 155, 168, 225, 322, 347]}, "(0, ζ, 0)": {"ζ = 0": [0, 0, 0, 113, 168, 189, 230, 329, 331], "ζ = 1/4": [16, 37, 38, 100, 161, 188, 230, 329, 336], "ζ = 1/2": [27, 48, 56, 84, 150, 182, 229, 327, 344], "ζ = 3/4*": [35, 54, 55, 86, 151, 174, 226, 324, 346], "ζ = 1": [42, 54, 58, 81, 155, 168, 225, 322, 347]}, "(0, 0, ζ)": {"ζ = 0": [0, 0, 0, 117, 164, 190, 230, 330, 331], "ζ = 1/8*": [19, 21, 42, 115, 156, 191, 229, 324, 335], "ζ = 1/4*": [36, 43, 75, 112, 142, 188, 227, 318, 338], "ζ = 3/8*": [52, 62, 84, 110, 138, 180, 224, 313, 338], "ζ = 1/2": [63, 67, 84, 103, 144, 174, 222, 312, 338]}}, "density_of_states": {"bin_width_cm-1": 20, "percent_of_modes": [0, 6, 16, 9, 7, 6, 5, 6, 6, 5, 1, 10, 0, 0, 0, 5, 15, 2]}, "mean_frequency_cm-1": 163, "mean_frequency_by_element_cm-1": {"Se": 130, "S": 228}, "debye_temperature_of_the_mean_frequency_K": 312, "widest_gap_cm-1": 81, "branch_groups": [{"branches": 4, "range_cm-1": [0, 118], "kinetic_energy_percent": {"Se": 85, "S": 15}}, {"branches": 2, "range_cm-1": [128, 197], "kinetic_energy_percent": {"Se": 58, "S": 42}}, {"branches": 1, "range_cm-1": [217, 231], "kinetic_energy_percent": {"Se": 92}}, {"branches": 2, "range_cm-1": [312, 347], "kinetic_energy_percent": {"S": 74, "Se": 26}}], "zero_point_energy_meV_per_atom": 30.3, "vibrational_free_energy_meV_per_atom": {"50 K": 29, "100 K": 23, "200 K": -1, "298 K": -35, "600 K": -184, "1000 K": -440}, "vibrational_entropy_J_per_K_mol_atoms": {"50 K": 6.9, "100 K": 15.9, "200 K": 29.1, "298 K": 38.1, "600 K": 54.9, "1000 K": 67.5}, "isochoric_heat_capacity_J_per_K_mol_atoms": {"50 K": 9.7, "100 K": 16.2, "200 K": 21.6, "298 K": 23.3, "600 K": 24.5, "1000 K": 24.8}, "isochoric_specific_heat_at_298_K_J_per_g_K": 0.368, "mean_on_site_force_constant_N_per_m": {"Se": 115, "S": 120}, "rms_displacement_along_one_axis_at_298_K_Å": {"Se": 0.147, "S": 0.151}, "rms_displacement_along_one_axis_at_0_K_Å": {"Se": 0.051, "S": 0.061}, "rms_displacement_by_axis_at_298_K_Å": {"Se": {"a": 0.156, "b": 0.168, "c": 0.113}, "S": {"a": 0.178, "b": 0.154, "c": 0.115}}}, "structure": {"cell": {"a": 7.288, "b": 4.448, "c": 4.824, "beta": 90.69}, "sites": [["Se", "4c", 0.1148, 0, 0.3256], ["S", "2a", 0, 0.6933, 0]], "relaxed_in": "r²SCAN+rVV10", "starting_structure": "a calculated one from the Alexandria database"}, "ground_state": {"method": "r²SCAN+rVV10", "program": "dft", "energy_above_hull_meV_per_atom": 35, "magnetic_order": "none"}, "notes_on_the_results": {"notes": ["For the interpolation, each force constant, apart from the dipoles' part, which is summed by Ewald's method, is shared among its pair's periodic images, with weights that fall as the seventh power of their distance, and the shares are then adjusted to meet Born and Huang's conditions of rotational invariance and zero stress. That leaves the modes at the superlattice's own wavevectors as they were calculated.", "Calculated apart, the lowest mode is 16 cm⁻¹ at q = (0, 1/4, 0), where the interpolation gives 19.", "The optical frequencies at Γ are without the shift of the longitudinal modes, which takes none above the highest.", "The zone's boundary is listed only where a wave doubles the cell. The softest mode there has 78% of its kinetic energy on Se and 22% on S.", "The dispersion's lines are in the reciprocal axes of the conventional cell, and run from Γ up to the wave that doubles the primitive cell. A point with * is interpolated, which is least sure for the lowest branches, and can make a real mode imaginary, or an imaginary one real. At ζ = 0 the longitudinal modes have their shift for that direction."]}, "run_times": {"this_property": ["r²SCAN+rVV10 single point, 45 runs: from 11 s (3 atoms, 320 k-points) to 1.9 min (6 atoms, 192 k-points) on 4 vCPUs (Intel Xeon), summing to 25 min.", "r²SCAN+rVV10 single point, 61 runs: from 9 s to 94 s (both of those: 12 atoms, 96 k-points) on 16 vCPUs (Intel Xeon), summing to 23 min.", "r²SCAN DFPT permittivity and Born charges with their ground state (3 atoms, 180 k-points, further k-points of its own for the field's response): 40 s on 4 vCPUs (AMD EPYC).", "phonopy, phonon spectrum and thermal properties from given force constants (3 atoms): 2 s on 4 vCPUs (AMD EPYC).", "phonopy, phonon spectrum and thermal properties from given force constants (3 atoms): 3 s on 1 vCPU (Intel Xeon).", "phonopy, phonon density of states from given force constants (3 atoms): 1 s on 1 vCPU (Intel Xeon).", "phonopy, phonon dispersion from given force constants (3 atoms): 1 s on 1 vCPU (Intel Xeon).", "Together these used 7.8 vCPU-hours."]}}